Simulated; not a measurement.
{"formula": "Ca2Pt4Al3Si", "space_group": "P-4m2", "property": "electric field gradients and quadrupole couplings", "method": {"name": "r²SCAN", "program": "dft", "known_error": "These runs use's own PAW data, which differ from the ground state's."}, "notes": ["The gradients are for atoms at rest. Vzz is the tensor's principal value of largest size. A coupling is the size of eQVzz/h, for the isotope's tabulated quadrupole moment Q (Stone, IAEA, INDC(NDS)-0833, 2021). A site's number counts its element's sites in the structure's order.", "Spin–orbit coupling is left out, which can move the gradients at and beside Pt. In our tests it moved some heavy elements' by next to nothing, and Bi's in Bi₂Se₃ by over half."], "caution": "Some of these results are doubtful; see the notes after them.", "structure": {"cell": {"a": 4.173, "c": 10.439}, "sites": [["Ca", "2g", 0, 0.5, 0.256], ["Pt", "1a", 0, 0, 0], ["Pt", "1b", 0.5, 0.5, 0], ["Pt", "2g", 0, 0.5, 0.6285], ["Al", "1c", 0.5, 0.5, 0.5], ["Al", "2g", 0, 0.5, 0.8666], ["Si", "1d", 0, 0, 0.5]], "relaxed_in": "r²SCAN", "starting_structure": "a calculated one from the Alexandria database"}, "values": {"sites": {"Ca": {"Vzz_1e21_V_per_m2": 1.64, "asymmetry": 0.29, "isotope": "43Ca", "quadrupole_coupling_size_MHz": 1.62, "highest_NQR_line_MHz": 0.344}, "Pt1": {"Vzz_1e21_V_per_m2": 8.13, "asymmetry": 0.0, "Vzz_axis": "along c"}, "Pt2": {"Vzz_1e21_V_per_m2": 8.16, "asymmetry": 0.0, "Vzz_axis": "along c"}, "Pt3": {"Vzz_1e21_V_per_m2": 12.8, "asymmetry": 0.2, "Vzz_axis": "at right angles to c"}, "Al1": {"Vzz_1e21_V_per_m2": -0.75, "asymmetry": 0.0, "isotope": "27Al", "quadrupole_coupling_size_MHz": 2.66, "highest_NQR_line_MHz": 0.798}, "Al2": {"Vzz_1e21_V_per_m2": -2.04, "asymmetry": 0.06, "isotope": "27Al", "quadrupole_coupling_size_MHz": 7.22, "highest_NQR_line_MHz": 2.16}, "Si": {"Vzz_1e21_V_per_m2": -1.04, "asymmetry": 0.0}}}, "ground_state": {"method": "r²SCAN", "program": "dft", "energy_above_hull_meV_per_atom": 32, "magnetic_order": "none"}, "notes_on_the_results": {"notes": ["At Pt1, a coarser mesh of k-points changes the gradient by 6%.", "By Löwdin's projections in the DFT code, Pt1's d orbitals hold 9.05 electrons, and dxy + dx²−y² − (dxz + dyz)/2 − dz² is −0.11, with z along the axis of Vzz; Pt2's d orbitals hold 9.05 electrons, and dxy + dx²−y² − (dxz + dyz)/2 − dz² is −0.11, with z along the axis of Vzz; Pt3's d orbitals hold 9.05 electrons, and dxy + dx²−y² − (dxz + dyz)/2 − dz² is −0.02, with z along the axis of Vzz. These counts move charge from anions to cations, so they compare only between sites with like neighbours, and to about 0.03 electron. A positive imbalance makes Vzz more positive, but uneven p orbitals, which aren't counted, often outweigh it.", "The gradient at Pt1, Pt2 and Pt3 is what is left of large parts that cancel.", "At Ca, Al1, Al2 and Si, a coarser mesh of k-points may change the gradient by up to a quarter, or by 0.04 × 10²¹ V/m² where it is small.", "We haven't compared a gradient at Pt1, Pt2 and Pt3 with measurement, so the known error doesn't cover it."]}, "run_times": {"this_property": ["r²SCAN single point with electric field gradients (10 atoms, 2,250 k-points): 3.1 min on 4 vCPUs (Intel Xeon).", "r²SCAN single point with electric field gradients on a coarser k-mesh as a check (10 atoms, 968 k-points): 38 s on 4 vCPUs (Intel Xeon).", "r²SCAN single point (10 atoms, 486 k-points): 25 s on 4 vCPUs (AMD EPYC).", "Together these used 17 vCPU-minutes."]}}